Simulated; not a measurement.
{"formula": "Sr2Ag5Sn3", "space_group": "Ibam", "property": "Mössbauer parameters", "of": {"nucleus": "119Sn"}, "method": {"name": "r²SCAN", "program": "dft", "known_error": "In our tests its isomer shifts missed 27 measured ones by 0.12 mm/s on average, and its splittings were typically a quarter off, and too large for tin(II)."}, "notes": ["The parameters are for atoms at rest. Velocities are for the γ ray of 23.87 keV. The splitting has the sign of eQVzz, for the excited level's tabulated quadrupole moment Q of −132 mb (Stone, IAEA, INDC(NDS)-0833, 2021). A site's number counts its element's sites in the structure's order.", "The isomer shift is against CaSnO₃ or SnO₂, from the density at the nucleus by a straight line that is fitted to the measured shifts of 27 sites. How well it ranks similar crystals hasn't been tested.", "Spin–orbit coupling is left out, which can move the gradients at and beside Sn. In our tests it moved some heavy elements' by next to nothing, and Bi's in Bi₂Se₃ by over half."], "values": {"sites": {"Sn1": {"isomer_shift_mm_per_s": 2.03, "quadrupole_splitting_mm_per_s": -1.11, "Vzz_1e21_V_per_m2": 13.0, "asymmetry": 0.48, "Vzz_axis": "along c"}, "Sn2": {"isomer_shift_mm_per_s": 1.9, "quadrupole_splitting_mm_per_s": 0.34, "Vzz_1e21_V_per_m2": -3.94, "asymmetry": 0.46, "Vzz_axis": "along b"}}, "mean_isomer_shift_mm_per_s": 1.94}, "structure": {"cell": {"a": 11.626, "b": 12.919, "c": 6.634}, "sites": [["Sr", "8j", 0.2377, 0.124, 0], ["Ag", "4a", 0, 0, 0.25], ["Ag", "8g", 0, 0.2662, 0.25], ["Ag", "8j", 0.1456, 0.3838, 0], ["Sn", "4b", 0.5, 0, 0.25], ["Sn", "8j", 0.1239, 0.865, 0]], "relaxed_in": "r²SCAN", "starting_structure": "a calculated one from the Alexandria database"}, "ground_state": {"method": "r²SCAN", "program": "dft", "energy_above_hull_meV_per_atom": 45, "magnetic_order": "none"}, "notes_on_the_results": {"notes": ["By Löwdin's projections, Sn1's valence shell holds 1.54 s and 3.12 p electrons, of which the p orbital along the axis of Vzz holds 0.85 electrons, and the two across it 1.14 each on average; Sn2's valence shell holds 1.47 s and 3.30 p electrons, of which the p orbital along the axis of Vzz holds 1.15 electrons, and the two across it 1.08 each on average. These counts move charge from anions to cations, so they compare only between sites with like neighbours, and to about 0.03 electron. In our tests such counts followed large changes of a gradient, but not always those of about 10%. In a few test crystals an s electron was worth about +3.6 mm/s of shift, and a p electron −0.4."]}, "run_times": {"this_property": ["r²SCAN single point with electric field gradients, 2 runs (20 atoms): 27 s (180 k-points) and 54 s (500 k-points) on 16 vCPUs (Intel Xeon).", "r²SCAN single point (20 atoms, 180 k-points): 56 s on 16 vCPUs (Intel Xeon).", "Together these used 37 vCPU-minutes."]}}